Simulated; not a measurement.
{"formula": "AcCuGa6", "space_group": "P4/mmm", "property": "electric field gradients and quadrupole couplings", "method": {"name": "r²SCAN", "program": "dft", "known_error": "In our tests on 74 crystals, 83 quadrupole couplings of various elements lay typically 10% from the measured ones, and within 25% four times in five, though small ones can be far off."}, "notes": ["The gradients are for atoms at rest. Vzz is the tensor's principal value of largest size. A coupling is the size of eQVzz/h, for the isotope's tabulated quadrupole moment Q (Stone, IAEA, INDC(NDS)-0833, 2021). A site's number counts its element's sites in the structure's order.", "We haven't compared a gradient at Ac with measurement, so the known error doesn't cover it.", "The values leave out spin–orbit coupling."], "caution": "Some of these results are doubtful; see the notes after them.", "structure": {"cell": {"a": 4.465, "c": 7.71}, "sites": [["Ac", "1a", 0, 0, 0], ["Cu", "1b", 0, 0, 0.5], ["Ga", "2h", 0.5, 0.5, 0.1616], ["Ga", "4i", 0, 0.5, 0.335]], "relaxed_in": "r²SCAN", "starting_structure": "a calculated one from the Alexandria database"}, "values": {"sites": {"Ac": {"Vzz_1e21_V_per_m2": 1.5, "asymmetry": 0.0}, "Cu": {"Vzz_1e21_V_per_m2": 0.26, "asymmetry": 0.0, "Vzz_axis": "along c", "isotope": "63Cu", "quadrupole_coupling_size_MHz": 1.37, "highest_NQR_line_MHz": 0.687}, "Ga1": {"Vzz_1e21_V_per_m2": -0.83, "asymmetry": 0.0, "isotope": "69Ga", "quadrupole_coupling_size_MHz": 3.43, "highest_NQR_line_MHz": 1.71}, "Ga2": {"Vzz_1e21_V_per_m2": -5.74, "asymmetry": 0.88, "isotope": "69Ga", "quadrupole_coupling_size_MHz": 23.7, "highest_NQR_line_MHz": 13.3}}}, "ground_state": {"method": "r²SCAN", "program": "dft", "energy_above_hull_meV_per_atom": 0, "magnetic_order": "none"}, "notes_on_the_results": {"notes": ["At Cu, a coarser mesh of k-points changes the gradient by 14%.", "By Löwdin's projections, Cu's d orbitals hold 9.68 electrons, and dxy + dx²−y² − (dxz + dyz)/2 − dz² is −0.01, with z along the axis of Vzz. These counts move charge from anions to cations, so they compare only between sites with like neighbours, and to about 0.03 electron. A positive imbalance makes Vzz more positive, but uneven p orbitals, which aren't counted, often outweigh it.", "At Ac, Ga1 and Ga2, a coarser mesh of k-points may change the gradient by up to a quarter, or by 0.04 × 10²¹ V/m² where it is small.", "Where the asymmetry is near 1, Vzz's sign and axis say little."]}, "run_times": {"this_property": ["r²SCAN single point with electric field gradients (8 atoms, 2,592 k-points): 37 s on 16 vCPUs (Intel Xeon).", "r²SCAN single point with electric field gradients (8 atoms, 1,210 k-points): 46 s on 4 vCPUs (Intel Xeon).", "r²SCAN single point (8 atoms, 576 k-points): 58 s on 4 vCPUs (Intel Xeon).", "Together these used 17 vCPU-minutes."]}}